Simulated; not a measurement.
{"material": "amorphous Si₀.₆Al₀.₄O₁.₈ on Ge", "family": "amorphous insulators on silicon, germanium and other cubic channels", "design": {"channel": "Ge", "host": "Si", "guest": "Al", "share": 0.4, "nitrogen": 0}, "what": "one cell of amorphous Si₀.₆Al₀.₄O₁.₈", "formula": "Al16O72Si24", "method": "Quenched from the melt with the learned potential PET-MAD, which also gave the vibrations, and relaxed with its cell in r²SCAN (our DFT code). The gap with vibrations is from one snapshot, so its difference from the gap at rest is noisy. A gap is at Γ. It passes over one filled level for every 20 anions, and up to as many empty ones that are spread over fewer than ten atoms. The optical permittivity is from r²SCAN in VASP.", "check_against_measurements": {"summary": "This method failed its check, against internal photoemission from one group on 12 channels and photoemission from seven groups on silicon. Between channels, a change in the insulator's conduction edge over the channel's valence edge was 0.68 eV off (root mean square), where 0.5 was allowed and predicting no change gives 0.70. A change of insulator was 0.69 eV off for electrons, against 0.64, and 0.87 for holes, against 0.92. Without silica, both were about twice as far off as predicting no change. Against internal photoemission, the conduction edges of insulators other than silica lay 0.5 eV too low on silicon, on average, and 0.5 eV too high on germanium. Barriers for holes were 0.7 eV too high on average, and Al₂O₃'s and HfO₂'s on silicon 0.9 to 2.3 eV too high. Nine of the alloy channels weren't compared, SiGe among them. The channel's gap, which the barrier for electrons subtracts, is unchecked, as are the density, the permittivity and the bonds.", "properties": {}}, "caveats": ["By our own rule, a cell is partly crystallised if its cations' strongest Bragg peak is over half a perfect crystal's. Glassy ones have 0.15 to 0.4 of it, and some lie between.", "The hybrid's gaps of these glasses can miss those of real films by about 2 eV either way. Silica's is 9.9 eV against a measured 8.9 (Afanas'ev and Stesmans, 2000)."], "quench_ps": 13.8, "partly_crystallised": false, "density_g_cm3": 2.361, "optical_permittivity_zz": 2.245, "gap_ev": {"r2scan": 5.086, "hse06": 6.182, "dielectric_dependent_pbe0": 8.949, "dielectric_dependent_pbe0_with_vibrations": 8.727}, "cations": {"Al": {"anions_around": 4.0, "median_bond_angstrom": 1.781}, "Si": {"anions_around": 4.0, "median_bond_angstrom": 1.618}}, "largest_force_left_ev_angstrom": 0.038, "structure_from_learned_potential": {"lattice_angstrom": [[11.677, 0.0, 0.0], [0.0, 11.677, 0.0], [0.0, 0.0, 11.677]], "sites_fractional": [["O", 0.9845, 0.7327, 0.498], ["O", 0.4902, 0.7254, 0.4491], ["O", 0.5037, 0.0993, 0.9692], ["Si", 0.8727, 0.1741, 0.8307], ["O", 0.1962, 0.4585, 0.9445], ["Si", 0.1414, 0.9317, 0.0147], ["Si", 0.7284, 0.3355, 0.9893], ["O", 0.6218, 0.8774, 0.5435], ["Si", 0.4691, 0.2357, 0.3051], ["O", 0.9634, 0.4442, 0.8654], ["O", 0.1529, 0.7686, 0.6431], ["O", 0.6068, 0.2892, 0.0386], ["O", 0.9519, 0.3244, 0.2934], ["O", 0.6663, 0.9491, 0.9697], ["O", 0.8268, 0.5281, 0.473], ["Si", 0.608, 0.8031, 0.4299], ["Al", 0.2456, 0.1964, 0.0645], ["Si", 0.7633, 0.9306, 0.872], ["O", 0.1218, 0.2935, 0.0456], ["Si", 0.5116, 0.4946, 0.2391], ["O", 0.5705, 0.7324, 0.1444], ["Al", 0.6042, 0.2182, 0.5651], ["Al", 0.7388, 0.5824, 0.3719], ["Si", 0.5302, 0.6461, 0.0418], ["O", 0.957, 0.7195, 0.2316], ["O", 0.0033, 0.537, 0.6414], ["O", 0.9304, 0.1296, 0.1346], ["O", 0.0017, 0.3418, 0.5241], ["Al", 0.025, 0.1679, 0.0355], ["O", 0.8421, 0.9021, 0.1467], ["O", 0.5489, 0.3361, 0.6262], ["O", 0.0362, 0.5307, 0.1243], ["Al", 0.9439, 0.5631, 0.7838], ["O", 0.15, 0.2677, 0.3763], ["O", 0.7515, 0.2257, 0.5005], ["O", 0.6253, 0.5203, 0.3065], ["Si", 0.5319, 0.9658, 0.9861], ["O", 0.4671, 0.3669, 0.268], ["Al", 0.2974, 0.5702, 0.5695], ["O", 0.8045, 0.6104, 0.7969], ["O", 0.8047, 0.0067, 0.5683], ["Al", 0.9708, 0.8163, 0.8423], ["O", 0.273, 0.7597, 0.8355], ["O", 0.4906, 0.9369, 0.116], ["O", 0.4344, 0.5279, 0.5901], ["Si", 0.9789, 0.584, 0.2354], ["Si", 0.9593, 0.8532, 0.1978], ["Al", 0.0921, 0.4147, 0.6166], ["Al", 0.194, 0.5134, 0.3645], ["O", 0.0522, 0.6763, 0.8283], ["O", 0.5814, 0.8837, 0.3176], ["O", 0.7327, 0.3248, 0.2936], ["Si", 0.0274, 0.8215, 0.5932], ["O", 0.0526, 0.9452, 0.5433], ["Si", 0.4997, 0.4509, 0.6859], ["Si", 0.6827, 0.973, 0.6231], ["O", 0.6139, 0.6498, 0.9319], ["O", 0.1557, 0.365, 0.7484], ["O", 0.6016, 0.0867, 0.6268], ["O", 0.412, 0.5762, 0.2874], ["O", 0.2694, 0.8806, 0.0213], ["O", 0.2219, 0.4583, 0.2302], ["O", 0.1854, 0.0474, 0.3801], ["O", 0.8875, 0.1981, 0.6978], ["Si", 0.4954, 0.2087, 0.0534], ["Al", 0.0488, 0.0095, 0.4153], ["O", 0.5209, 0.5199, 0.1015], ["O", 0.4024, 0.6899, 0.0023], ["O", 0.4978, 0.1668, 0.189], ["O", 0.1514, 0.0765, 0.0197], ["O", 0.9962, 0.2129, 0.8932], ["Si", 0.5074, 0.839, 0.2098], ["O", 0.5745, 0.2108, 0.4002], ["Al", 0.8652, 0.1395, 0.5647], ["O", 0.7745, 0.2465, 0.8952], ["Si", 0.2366, 0.1646, 0.3367], ["O", 0.3842, 0.794, 0.2651], ["O", 0.0737, 0.8802, 0.124], ["Si", 0.0163, 0.274, 0.4072], ["O", 0.8499, 0.0423, 0.8637], ["O", 0.965, 0.9495, 0.3051], ["O", 0.8235, 0.3501, 0.0934], ["O", 0.6038, 0.5241, 0.7419], ["Si", 0.6858, 0.5628, 0.8468], ["O", 0.3637, 0.1968, 0.3849], ["O", 0.4066, 0.421, 0.7856], ["Al", 0.2681, 0.455, 0.8114], ["O", 0.755, 0.0982, 0.3036], ["Si", 0.175, 0.7013, 0.7602], ["O", 0.8492, 0.5207, 0.246], ["O", 0.2509, 0.1654, 0.203], ["O", 0.4565, 0.8851, 0.9008], ["O", 0.0444, 0.5557, 0.3598], ["O", 0.3706, 0.2609, 0.022], ["Si", 0.3514, 0.8032, 0.9401], ["Al", 0.954, 0.5894, 0.5036], ["Si", 0.8411, 0.3778, 0.2271], ["Al", 0.0752, 0.3558, 0.8855], ["O", 0.2771, 0.6444, 0.4307], ["Al", 0.1586, 0.4485, 0.0966], ["O", 0.709, 0.4561, 0.9317], ["O", 0.9676, 0.1441, 0.4437], ["O", 0.0774, 0.9022, 0.899], ["O", 0.6956, 0.9212, 0.7512], ["O", 0.2384, 0.5801, 0.7173], ["Si", 0.7133, 0.2098, 0.3655], ["Al", 0.8545, 0.0344, 0.2159], ["O", 0.7143, 0.7243, 0.3986], ["O", 0.1989, 0.4667, 0.5152], ["Si", 0.3921, 0.6911, 0.3589], ["O", 0.8416, 0.8255, 0.9097], ["O", 0.9433, 0.8304, 0.6998]]}, "structure_after_r2scan": {"lattice_angstrom": [[11.758, -0.173, 0.121], [-0.173, 11.857, -0.114], [0.121, -0.114, 11.393]], "sites_fractional": [["O", 0.996, 0.7391, 0.4822], ["O", 0.4828, 0.737, 0.4642], ["O", 0.5108, 0.0984, 0.9701], ["Si", 0.8741, 0.1805, 0.836], ["O", 0.1795, 0.4348, 0.9385], ["Si", 0.1393, 0.9329, 0.006], ["Si", 0.7257, 0.3414, 0.9834], ["O", 0.6236, 0.8821, 0.5535], ["Si", 0.4736, 0.2422, 0.3108], ["O", 0.95, 0.4457, 0.8406], ["O", 0.1515, 0.7692, 0.6429], ["O", 0.6029, 0.2961, 0.0325], ["O", 0.9524, 0.3209, 0.2822], ["O", 0.6681, 0.9509, 0.9836], ["O", 0.8257, 0.5449, 0.4684], ["Si", 0.6034, 0.8085, 0.4375], ["Al", 0.2484, 0.183, 0.0765], ["Si", 0.7677, 0.9391, 0.884], ["O", 0.1317, 0.2783, 0.0849], ["Si", 0.5131, 0.4977, 0.2386], ["O", 0.5668, 0.738, 0.145], ["Al", 0.6058, 0.2182, 0.5727], ["Al", 0.7368, 0.5906, 0.367], ["Si", 0.5224, 0.6513, 0.0417], ["O", 0.9612, 0.7133, 0.2235], ["O", 0.0041, 0.5428, 0.6263], ["O", 0.932, 0.1197, 0.1401], ["O", 0.0019, 0.3391, 0.5089], ["Al", 0.0293, 0.1697, 0.0449], ["O", 0.8387, 0.8922, 0.1621], ["O", 0.5437, 0.3327, 0.6302], ["O", 0.0415, 0.5198, 0.1171], ["Al", 0.9375, 0.5692, 0.7702], ["O", 0.1491, 0.2543, 0.3496], ["O", 0.7536, 0.2272, 0.5058], ["O", 0.6364, 0.5211, 0.2871], ["Si", 0.5335, 0.9676, 0.9909], ["O", 0.4722, 0.3709, 0.2729], ["Al", 0.2997, 0.5638, 0.5679], ["O", 0.8008, 0.6157, 0.7932], ["O", 0.807, 0.0127, 0.5698], ["Al", 0.9693, 0.812, 0.8409], ["O", 0.2756, 0.7582, 0.8317], ["O", 0.4853, 0.9388, 0.1222], ["O", 0.4334, 0.5201, 0.588], ["Si", 0.9823, 0.5797, 0.2268], ["Si", 0.9596, 0.848, 0.2], ["Al", 0.0858, 0.4193, 0.6012], ["Al", 0.1959, 0.521, 0.3596], ["O", 0.0502, 0.6738, 0.8291], ["O", 0.5771, 0.8874, 0.3247], ["O", 0.7347, 0.3215, 0.2954], ["Si", 0.0292, 0.819, 0.5917], ["O", 0.047, 0.9475, 0.558], ["Si", 0.495, 0.4476, 0.6873], ["Si", 0.6863, 0.9797, 0.6306], ["O", 0.6099, 0.6516, 0.931], ["O", 0.1466, 0.3669, 0.7302], ["O", 0.6075, 0.0906, 0.6372], ["O", 0.4243, 0.5773, 0.3065], ["O", 0.2667, 0.8862, 0.0164], ["O", 0.2309, 0.4662, 0.2251], ["O", 0.1914, 0.0486, 0.4068], ["O", 0.903, 0.1968, 0.7003], ["Si", 0.4973, 0.2085, 0.0544], ["Al", 0.0517, 0.0082, 0.4256], ["O", 0.5056, 0.5269, 0.0994], ["O", 0.3982, 0.6972, 0.0033], ["O", 0.5073, 0.1725, 0.1931], ["O", 0.1474, 0.0749, 0.0135], ["O", 0.993, 0.2278, 0.9062], ["Si", 0.5043, 0.8417, 0.2143], ["O", 0.5757, 0.2125, 0.4068], ["Al", 0.8678, 0.1445, 0.5634], ["O", 0.7695, 0.2549, 0.8824], ["Si", 0.2427, 0.1533, 0.3381], ["O", 0.3825, 0.7905, 0.2699], ["O", 0.0668, 0.8777, 0.1135], ["Si", 0.0191, 0.2669, 0.3912], ["O", 0.8522, 0.0536, 0.8798], ["O", 0.9739, 0.9448, 0.3097], ["O", 0.8218, 0.3469, 0.0868], ["O", 0.6001, 0.52, 0.7434], ["Si", 0.6832, 0.565, 0.8468], ["O", 0.3627, 0.2063, 0.3874], ["O", 0.397, 0.4209, 0.7874], ["Al", 0.258, 0.4497, 0.8043], ["O", 0.7551, 0.0957, 0.3091], ["Si", 0.1738, 0.7008, 0.7591], ["O", 0.8546, 0.5157, 0.2409], ["O", 0.2673, 0.1197, 0.2051], ["O", 0.4602, 0.8868, 0.9006], ["O", 0.047, 0.5571, 0.3538], ["O", 0.3712, 0.2517, 0.0293], ["Si", 0.3511, 0.8073, 0.9387], ["Al", 0.9574, 0.5992, 0.4906], ["Si", 0.8417, 0.3756, 0.2235], ["Al", 0.0587, 0.3626, 0.8628], ["O", 0.2751, 0.647, 0.4363], ["Al", 0.1579, 0.4307, 0.0995], ["O", 0.7106, 0.4639, 0.9346], ["O", 0.9689, 0.1407, 0.4375], ["O", 0.0818, 0.8991, 0.8848], ["O", 0.702, 0.9313, 0.7608], ["O", 0.2335, 0.5787, 0.7158], ["Si", 0.7141, 0.2085, 0.3679], ["Al", 0.8573, 0.0265, 0.2261], ["O", 0.7027, 0.727, 0.3985], ["O", 0.2008, 0.464, 0.5056], ["Si", 0.3927, 0.6945, 0.368], ["O", 0.8456, 0.8372, 0.9157], ["O", 0.9369, 0.8059, 0.6955]]}, "run_times": ["r²SCAN and HSE06 on the channel's crystal in our DFT code (8 atoms): 44 s on 16 vCPUs (Intel Xeon).", "melt, quench and vibrations of the glass with PET-MAD, 6 runs (112 atoms): 2,626 to 3,510 s each on 4 vCPUs (AMD EPYC).", "r²SCAN relaxation of the glass in our DFT code, 6 runs (112 atoms): 91 to 248 s each on 16 vCPUs (AMD EPYC, Intel Xeon).", "levels of the glass in our DFT code, once with HSE06 and twice with dielectric-dependent PBE0, 6 runs (112 atoms): 170 to 353 s each on 16 vCPUs (AMD EPYC, Intel Xeon).", "melt and quench of the insulator on the channel with PET-MAD, 10 runs (244 atoms): 674 to 1,602 s each on 16 vCPUs (AMD EPYC, Intel Xeon).", "r²SCAN relaxation of the stack in our DFT code, 10 runs (244 atoms): 196 to 440 s each on 16 vCPUs (AMD EPYC, Intel Xeon)."]}